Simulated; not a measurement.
{"formula": "Mg5Pd", "space_group": "P4/mmm", "property": "electric field gradients and quadrupole couplings", "method": {"name": "r²SCAN", "program": "our DFT code", "known_error": "In our tests on 74 crystals, 83 quadrupole couplings of various elements lay typically 10% from the measured ones, and within 25% four times in five, though small ones can be far off."}, "notes": ["The gradients are for atoms at rest. Vzz is the tensor's principal value of largest size. A coupling is the size of eQVzz/h, for the isotope's tabulated quadrupole moment Q (Stone, IAEA, INDC(NDS)-0833, 2021). A site's number counts its element's sites in the structure's order.", "The gradient at Pd is what is left of large parts that cancel. In our repeats of gradients over 0.3 × 10²¹ V/m² that passed our other checks, our DFT code's and VASP's sizes differed by over a quarter at 3 of 36 sites of Pd and 12 of 55 of Pt."], "caution": "Some of these results are doubtful; see the notes after them.", "values": {"sites": {"Mg1": {"Vzz_1e21_V_per_m2": 0.15, "asymmetry": 0.0, "Vzz_axis": "along c", "isotope": "25Mg", "quadrupole_coupling_size_MHz": 0.742, "highest_NQR_line_MHz": 0.223}, "Mg2": {"Vzz_1e21_V_per_m2": 0.5, "asymmetry": 0.0, "Vzz_axis": "along c (towards a neighbouring Mg)", "isotope": "25Mg", "quadrupole_coupling_size_MHz": 2.39, "highest_NQR_line_MHz": 0.718}, "Mg3": {"Vzz_1e21_V_per_m2": 0.18, "asymmetry": 0.0, "Vzz_axis": "along c", "isotope": "25Mg", "quadrupole_coupling_size_MHz": 0.871, "highest_NQR_line_MHz": 0.261}, "Pd": {"Vzz_1e21_V_per_m2": 2.11, "asymmetry": 0.0, "isotope": "105Pd", "quadrupole_coupling_size_MHz": 33.7, "highest_NQR_line_MHz": 10.1}}}, "structure": {"cell": {"a": 3.251, "c": 11.434}, "sites": [["Mg", "1a", 0, 0, 0], ["Mg", "2g", 0, 0, 0.3707], ["Mg", "2h", 0.5, 0.5, 0.185], ["Pd", "1d", 0.5, 0.5, 0.5]], "relaxed_in": "r²SCAN", "starting_structure": "a calculated one from the Alexandria database"}, "ground_state": {"method": "r²SCAN", "program": "our DFT code", "energy_above_hull_meV_per_atom": 39, "magnetic_order": "none"}, "notes_on_the_results": {"notes": ["At Mg1, a coarser mesh of k-points changes the gradient by 6%.", "At Pd, a coarser mesh of k-points may change the gradient by up to a quarter, or by 0.04 × 10²¹ V/m² where it is small.", "The remaining notes are on the crystal's structure and ground state.", "Learned potentials relaxed some other structures of this formula and put them higher, and DFT didn't calculate them, so one may still be lower."]}, "run_times": {"this_property": ["Our DFT code, r²SCAN single point with electric field gradients (6 atoms, 3,240 k-points): 7 s on 16 vCPUs (AMD EPYC).", "Our DFT code, r²SCAN single point with electric field gradients (6 atoms, 1,536 k-points): 14 s on 4 vCPUs (AMD EPYC).", "Together these used 2.8 vCPU-minutes."]}}